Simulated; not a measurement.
{"formula": "Sc7As2Te2", "space_group": "Imm2", "property": "relaxed structure and formation energy", "method": {"name": "r²SCAN", "program": "dft", "known_error": "On compounds other than oxides and halides in our tests, it missed measured formation enthalpies by 0.06 eV per atom and volumes by 1.6% on average. Its competing phases and elements may have used one too. Put on one zero, their energies agreed within 0.13 meV per atom in nine of ten, but about one magnetic run in fifty ended in another state."}, "notes": ["A learned potential took the relaxation's first steps, and DFT finished it. No distortion of lower symmetry was looked for, except any that an order of spins or orbitals brings, so the crystal may be unstable against one.", "The values with spin–orbit coupling rest on a further run, with no atom moved. All the others leave it out.", "The hull is built from a list of measured and predicted phases of these elements, in the same method. Most of those were relaxed by a learned potential and then loosely by DFT, which in a few left the potential's cell as it was.", "In our tests the cohesive energies of 22 transition metals missed by 0.4 eV per atom on average, and a compound carries its elements' errors in proportion.", "The states at the Fermi level are averaged over about 0.1 eV.", "A label such as Sc1 counts that element's sites, in the structure's order.", "The formation energy is relative to hcp Sc (ferromagnetic in r²SCAN, unlike the real metal; the moments lower it by about 40 meV per atom), black As (not its usual form) and trigonal Te.", "Our list of phases has no other structure of this formula, so none was compared."], "structure": {"cell": {"a": 3.869, "b": 14.365, "c": 8.75}, "sites": [["Sc", "2a", 0, 0, 0], ["Sc", "4d", 0, 0.1259, 0.4087], ["Sc", "4d", 0, 0.3182, 0.6157], ["Sc", "4d", 0, 0.3434, 0.2389], ["As", "4d", 0, 0.243, 0.9218], ["Te", "2a", 0, 0, 0.6688], ["Te", "2b", 0, 0.5, 0.7595]], "relaxed_in": "r²SCAN", "before_relaxation": {"source": "a calculated one from the Alexandria database", "space_group": "Imm2", "cell": {"a": 3.878, "b": 14.397, "c": 8.744}, "sites": [["Sc", "2a", 0, 0, 0], ["Sc", "4d", 0, 0.1266, 0.4081], ["Sc", "4d", 0, 0.319, 0.6163], ["Sc", "4d", 0, 0.3441, 0.2373], ["As", "4d", 0, 0.2417, 0.9217], ["Te", "2a", 0, 0, 0.6675], ["Te", "2b", 0, 0.5, 0.7604]]}}, "values": {"formation_energy_eV_per_atom": -1.066, "energy_above_hull_meV_per_atom": 59, "cohesive_energy_eV_per_atom": 4.56, "band_gap_eV": 0.0, "states_at_fermi_level_per_eV_per_atom": 0.49, "unenhanced_sommerfeld_coefficient_mJ_per_K2_per_mol_of_atoms": 1.17, "density_g_per_cm3": 4.92, "volume_Å3_per_atom": 22.1, "magnetic_order": "none", "formation_energy_with_spin_orbit_eV_per_atom": -1.062, "band_gap_with_spin_orbit_eV": 0.0, "states_at_fermi_level_with_spin_orbit_per_eV_per_atom": 0.5, "dimensions_of_bonding": 3, "is_polar": true, "nearest_neighbours_Å": {"Sc–As": 2.7, "Sc–Te": 2.9}, "neighbours": {"Sc1": "3 Te (1 at 2.90 and 2 at 2.98 Å), 4 Sc at 3.40 Å and 2 As at 3.56 Å", "Sc2": "2 As at 2.70 Å, 3 Te (1 at 2.91 and 2 at 2.95 Å) and 7 Sc at 3.30 to 3.62 Å", "Sc3": "3 As (2 at 2.72 and 1 at 2.89 Å), 1 Te at 2.90 Å and 8 Sc at 3.21 to 3.40 Å", "Sc4": "3 As (2 at 2.80 and 1 at 3.13 Å), 2 Te at 3.03 Å and 6 Sc at 3.21 to 3.50 Å", "As": "9 Sc (8 at 2.70 to 3.13 and 1 at 3.56 Å)", "Te1": "7 Sc (1 at 2.90, 2 at 2.91 and 4 at 3.03 Å)", "Te2": "8 Sc (2 at 2.90, 4 at 2.95 and 2 at 2.98 Å)"}, "lowest_mixture_of_other_formulas": [{"formula": "Sc2AsTe", "space_group": "P6_3/mmc", "share_of_atoms": 0.727, "formation_energy_eV_per_atom": -1.547, "structure_is_by_analogy": true}, {"formula": "Sc", "share_of_atoms": 0.273}], "energy_above_that_mixture_meV_per_atom": 59}, "notes_on_the_results": {"notes": ["No lower state came from starting with parallel or opposed spins."]}, "run_times": {"relaxation_and_ground_state": ["The learned potential PET-MAD, first guess at the structure, which DFT may not use (11 atoms): 11 s on 4 vCPUs (AMD EPYC).", "r²SCAN single point, 2 runs (11 atoms): 19 s (216 k-points, light settings) and 38 s (40 k-points, spin-polarised) on 4 vCPUs (AMD EPYC).", "r²SCAN single point, 9 runs: from 13 s (11 atoms, 400 k-points) to 64 s (22 atoms, 108 k-points, spin-polarised, light settings) on 16 vCPUs, summing to 3.6 min.", "r²SCAN relaxation (11 atoms, 192 k-points, 5 steps): 18 s on 16 vCPUs (AMD EPYC).", "r²SCAN single point with band energies (11 atoms, 216 k-points, bands at 166 k-points): 14 s on 16 vCPUs (AMD EPYC).", "r²SCAN single point with density of states (11 atoms, 96 k-points, 768-point k-mesh for the density of states): 14 s on 16 vCPUs (AMD EPYC).", "r²SCAN+SOC single point with density of states (11 atoms, 96 k-points, 768-point k-mesh for the density of states): 64 s on 16 vCPUs (AMD EPYC).", "Together these used 92 vCPU-minutes."]}}